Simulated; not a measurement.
{"formula": "FrPdTe", "space_group": "C2/m", "property": "optical response and colour of a metal", "method": {"name": "r²SCAN+rVV10", "program": "dft", "known_error": "In our tests on 21 metals, its reflectance near 633 nm missed the measured one by 4 percentage points in the median, but by 19 to 28 in copper, TiN and AuAl₂, and in an earlier test by 38 in VN."}, "notes": ["The spectrum is that of independent particles, without local fields or spin–orbit coupling. The free electrons' damping isn't calculated, but taken as 0.1 eV. The transitions between bands are smeared by 0.1 eV, and their lifetimes, which would smooth peaks and dips, are left out.", "A reflectance is a flat surface's at normal incidence, and the colour is that of its mirror reflection in daylight. They and ε are means over polarisations. The film is free-standing and has that mean ε, and the sunlight is AM1.5G. The sphere is far smaller than the wavelength, and a value for a range is a mean over photon energy. The dip is the lowest clear local minimum from 390 to 750 nm, and its place is only rough.", "The lowest plasmon is taken as the first energy at which ε₁ rises through zero with an ε₂ under 2, or under 5 if that zero is sharp. The strongest peak of energy loss can lie far higher.", "The remaining notes are on the crystal's structure and ground state.", "Nearly all the compounds of Fr from which the hull is built are copies of like elements' compounds, so a missing competing phase is likelier than usual."], "values": {"unscreened_plasma_energy_of_free_electrons_eV": 2.71, "least_unscreened_plasma_energy_over_polarisations_eV": 0.22, "polarisation_of_plasmon_and_onset": "in the direction in which the crystal conducts best", "lowest_plasmon_eV": 2.02, "interband_onset_eV": null, "width_of_clear_window_above_plasmon_eV": 0.0, "reflectance_percent": {"450 nm": 23, "550 nm": 15, "633 nm": 23, "650 nm": 25}, "permittivity_at_633_nm": {"ε1": 4.4, "ε2": 2.3}, "dip_in_reflectance": {"wavelength_nm": 540, "reflectance_percent": 15}, "interband_ε2": {"0.5 eV": 0.5, "0.75 eV": 2.5, "1 eV": 2.8, "1.25 eV": 1.6, "1.5 eV": 1.0, "2 eV": 2.1, "3 eV": 3.0, "5 eV": 5.0}, "colour_CIELAB": {"L*": 49, "a*": 11, "b*": -9, "C*": 14}, "sunlight_absorbed_by_an_opaque_piece_percent": 70, "daylight_through_a_10_nm_film_percent": 80, "width_of_hyperbolic_range_eV": 1.48, "absorption_of_a_small_sphere_in_water_um2_per_um3": {"400 to 700 nm": 8.6, "700 to 1350 nm": 11}, "mean_interband_ε2_from_800_to_2500_nm": 1.8}, "structure": {"cell": {"a": 14.379, "b": 4.643, "c": 6.875, "beta": 107.3}, "sites": [["Fr", "4i", 0.1053, 0, 0.2969], ["Pd", "4i", 0.2086, 0, 0.8983], ["Te", "4i", 0.3717, 0, 0.2128]], "relaxed_in": "r²SCAN+rVV10", "starting_structure": "a guess, made by putting other elements into another crystal's structure, with its cell estimated from like compounds, by learned potentials and a fit to DFT's volumes"}, "ground_state": {"method": "r²SCAN+rVV10", "program": "dft", "energy_above_hull_meV_per_atom": 11, "magnetic_order": "none"}, "notes_on_the_results": {"notes": ["The free electrons' plasma energy is 2.71 eV (4.4 along b, 1.7 at 52° from a and 0.2 at 35° from c). The plasmon is given for light polarised in the direction in which the crystal conducts best. With the transitions between bands, the lowest plasmon lies at 2.02 eV, where that polarisation's ε₁ rises through zero and ε₂, with the free electrons' part, is 1.5.", "Up to 8 eV, the mean ε₂ of the transitions between bands has local peaks of 3.1 at 0.9 eV, 2.1 at 2.0 eV, 5.3 at 3.7 eV and 6.1 at 4.7 eV. For light polarised in the direction in which the crystal conducts best, the ε₂ of the transitions between bands is already over 1 at 0.3 eV, the lowest energy that is looked at, so no onset is given. But it falls under 1 higher up. Counting only energies below 5 eV, it stays there longest from 2.21 eV, and that stretch ends at 2.54 eV. It is over 1 at the plasmon, so no clear window, in which it would stay under 1, opens there.", "At 633 nm, by axis, ε is −0.32 + 1.6i along b, 5.9 + 0.38i at 36° from a and 7.7 + 5.0i at 53° from c. Depending on the polarisation, the reflectance runs from 18 to 27%, a contrast of 10 points by the unrounded values.", "Between 0.5 and 5 eV, a small sphere of it in water absorbs with its most prominent peak at 1.65 eV, where its cross-section for each volume is 29 μm² per μm³ and ε is −3.2 + 2.0i for the polarisation that absorbs most. By 5 eV that cross-section has risen further, to 55. The sphere's plasmon needs ε₁ near −3.5 and a small ε₂.", "From 0.3 eV, the lowest energy that is looked at, to 1.78 eV the crystal is hyperbolic: ε₁ is negative for one polarisation and positive for another, and in both larger in size than ε₂. The loss matters least at 0.52 eV, where ε is −58 + 14i along b and 5.2 + 0.12i at 36° from c. Its upper end is set by the negative ε₁, and just beyond it ε is −1.7 + 1.7i along b.", "The remaining notes are on the crystal's structure and ground state.", "The crystal's relaxation began in space group P-1 with 6 atoms in the primitive cell, and ended within 0.03 Å of the higher symmetry of space group C2/m."]}, "run_times": {"this_property": ["r²SCAN+rVV10 single point with independent-particle optics (6 atoms, 320 k-points, 69 empty bands, k·p interpolation between the k-points): 22 min on 16 vCPUs (Intel Xeon)."]}}